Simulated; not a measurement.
{"title": "A matched pair for the selective deposition of Ru: Ru(EtCp)₂, with aniline as the inhibitor, on Ru(0001) and on ZrO₂", "precursor": "Ru(EtCp)₂ [bis(ethylcyclopentadienyl)ruthenium]", "inhibitor": "aniline", "co-reactant": "H₂ [hydrogen]", "series": ["Selective deposition: Ru(EtCp)₂ [bis(ethylcyclopentadienyl)ruthenium], after each inhibitor, on two surfaces. The first is bare Ru(0001), and the second is hydroxylated monoclinic ZrO₂(-111), with 4.5 bridging OH per nm²", "Selective deposition: Ru(EtCp)₂ [bis(ethylcyclopentadienyl)ruthenium], after aniline, on two surfaces. The first is bare Ru(0001), and the second is each member in turn"], "method": "Plane-wave PAW DFT, on periodic slabs. Learned potentials quenched any glass and proposed the poses and paths, and r²SCAN+rVV10 refined the lowest, so it gives the structures, bond lengths and charges. The other functionals' energies are single points on those structures, with hybrids only where the slab has a gap. A lower pose or path may exist, and only a few sorts of first reaction were searched. On a layer those were up to three sorts at what is left of the surface, and one attack on the inhibitor.", "known_errors": "Such calculations failed our test of whether they predict a measured selectivity. A kinetic rule, which we fixed beforehand, turned their energies into a call of growth on one surface, on the other, or with no selectivity. It was right for 22 of 50 published cases (44%), where always saying “no selectivity” is right for 25. Of the 25 selective cases it got 6 and had 3 backwards, and it called 9 of the other 25 selective. Where all the functionals agreed it was right for 19 of 38. On 24 further cases it got 11, as does that same guess. This tests the slabs, the energies and that rule together, and says nothing of any one energy's accuracy. The simpler comparisons of rates that are given here weren't tested themselves, and neither they nor the methods' agreement should be read as a forecast of whether or where a film grows. Each surface is one small, ideal patch, which is taken to stay as it is. A rate is that of the most reactive site that was found, however scarce, so a face with few such sites can seem as reactive as one with many. Steps, grain boundaries, dirt, later reactions, the precursor's decomposition in the gas and the growth of nuclei are left out, so a ratio of first steps' rates isn't a film's selectivity. This method's transition states missed our check against measurements: r²SCAN+rVV10 put 18 of 19, mostly of small molecules on silicon and metals, lower against the gas than experiments do, and was off by 0.38 eV on average (76% of their mean size, or 3.7 decades in a rate at 250 °C), and rev-vdW-DF2 by 0.30 eV (59%). A second check judged r²SCAN+rVV10's mean errors by pass marks that we fixed beforehand. Its measurements are mostly of small molecules, and its desorptions mostly of weakly bound ones, near 200 K. The 55 free-energy barriers to desorption from metals were 22% off, mostly too high, which passes, but is no better than guessing one value for all (rev-vdW-DF2 was 30% off, mostly too low, and misses). Without Au and Ag r²SCAN+rVV10's error is 32%, which would miss. The 31 on bare oxides and graphite were 18% off, which passes (rev-vdW-DF2 was 29% off, and misses). The 20 prefactors of desorption were 1.5 decades off, mostly too high, which only just passes, but is no better than guessing one value for all. The 16 free-energy barriers to a first reaction on metals were 26% off, mostly too low, which misses (rev-vdW-DF2 was 26% off, mostly too low, and misses). The 14 free-energy barriers to a layer's decomposition on metals were 51% off, mostly too high, which misses, and is no better than guessing one value for all (rev-vdW-DF2 was 50% off, and misses). The worst was four times too high, in a perfect layer that left its fragments no free site, and 3 more layers gave no value. The 10 chances that a precursor reacts at a collision were 4.2 decades off, too high in 8, which misses, and is no better than guessing one value for all (rev-vdW-DF2 was 4.0 decades off, too high in 8, and misses). About half of those references are our estimates from the dose that saturates a face, whereas the calculation is for its best site. The 12 chances that H₂ or CH₄ reacts at a collision with a metal were 1.6 decades off, too high in 12, which passes (rev-vdW-DF2 was 1.0 decades off, too high in 10, and passes). The 43 full layers' densities were 27% off, which misses. On metals the outcome was right for 42 of 43 molecules that react on heating, and 18 of 27 that leave whole, which misses. Another 5 of its slowest cases hadn't ended. No rate was checked for a precursor of Mo, Ru or Hf, on a native oxide, or for any precursor on a layer.", "definitions": "Energies are electronic ones, in eV, with no zero-point term. A binding energy, a top and a reaction energy count from the surface and the molecule apart, and are negative where they lie lower. A reaction's top is its highest saddle, or what stands in for one, and its products may lie higher still. Its barrier is that top above the whole molecule's bound state, as it's given. No barrier was searched between that state and the gas or a path's start, so the desorption barrier is taken as the binding's size. A reaction's values are those of the site where its path was followed, and its product may lie lower at another. A table of the fastest reaction's rates takes each method's own fastest at each temperature. But on a layer each reaction's way in from the gas was followed too, and gives the top where it's the harder step. A layer's loss counts from the intact layer, with any co-reactant apart. It's that of one of the better-held molecules, so a weaker one may go sooner, and the last ones later. A method that has no value for it is given r²SCAN+rVV10's in the fates. Those and the uptakes are a freshly dosed layer's, before any co-reactant. A star marks what is bound to the surface, and ·H a molecule or ligand that has taken up a hydrogen.", "rates": {"about": "Rates are by transition-state theory, from each named method's energies on r²SCAN+rVV10's structures, with a value for each temperature. The spread is the range of the methods' logarithms. rev-vdW-DF2 and optB88-vdW are close kin, so their agreement shows little. Gases are ideal, with their translation, rigid rotation, symmetry number and spin. Calculated vibrations are r²SCAN+rVV10's harmonic ones, of the whole molecule and of the surface's light atoms that it engages. A small imaginary one counts as real, and any under 50 cm⁻¹ is raised to that. Estimated vibrations come from a rule of ours, which turns a gas's rigid motions into soft vibrations and is fitted to calculated ones, so their prefactors are only typical ones. On 919 calculated states, most of them outside that fit, it misses the free energy's thermal part by 12% on average (about 13-fold in a rate at 280 °C), and by far more with bulky ligands, so it's shifted to match a like calculated state where there is one. For a bulky precursor that is bonded or reacting on an insulator's layer, that shift instead comes from fits of ours to how tightly its structure is held, made on about 4,000 calculated states. With each face left out in turn, they miss those states' thermal part by 5% on average (about threefold in a rate at 250 °C). They're less sure in the most crowded states, and at a top that is no saddle. On a conductor's layer the same fits are used, and are less sure, since they were made on insulators. They're corrected there by half of their mean miss on the clean face, for that precursor or else for others. Every site is taken to cover 0.2 nm², to match the calculated one, to ignore its neighbours and to trap each molecule that strikes it while it's empty. Desorption follows from that by detailed balance. “At once” marks a constant over kT/h, about 10¹³ s⁻¹, where this theory fails and no spread is given. A reaction's rate is how fast an unreacted site is converted for good, if that were its only reaction. A product can fall back until its by-product leaves, or until a further step uses it up, which is assumed to take a second. Only the time that a site spends unreacted is counted, so a rate can exceed that step's. A layer's group that leaves as a molecule counts as lost only once it's in the gas. An H atom that splits off an arriving molecule on a metal is assumed not to return. The rate includes the wait for a molecule, so it can't exceed the collisions, and methods that all reach that limit may still differ on the barrier. Tunnelling, other conformers and a weakly bound molecule's free gliding are left out, so the spread isn't the whole error. These are single steps on an ideal face, and not rates of growth.", "celsius": [150, 250, 350], "pressures_Pa": {"precursor": 10, "inhibitor": 100, "co-reactant": 100}}, "surfaces": {"Ru(0001)": {"is": "bare Ru(0001)", "work_function_eV": {"r²SCAN+rVV10": 5.15}}, "ZrO₂": {"is": "hydroxylated monoclinic ZrO₂(-111), with 4.5 bridging OH per nm²", "note": "Every OH bridges two Zr, whereas half of those on the like face of HfO₂ are terminal, so the two differ in their sites as well as their cation.", "slab's_band_edges_from_the_vacuum_eV": {"r²SCAN+rVV10": {"highest_filled": -6.52, "lowest_empty": -2.09}, "HSE06-D3(BJ)": {"highest_filled": -7.22, "lowest_empty": -1.67}}}}, "precursor_on_the_clean_surfaces": {"Ru(0001)": {"doubts": ["Some of these results are doubtful; see the notes after them."], "whole_molecule": {"shortest_distances_Å": {"its Ru to the face's Ru": 2.56, "its C to the face's Ru": 2.14}, "its_most_stretched_bond": "Ru–C, by 114%", "bader_charge_of_the_bound_molecule_e": -0.38, "binding_energy_eV": {"r²SCAN+rVV10": -3.15, "rev-vdW-DF2": -2.7, "optB88-vdW": -2.62, "spread": "0.53 eV (17%)"}, "vibrations": "calculated", "desorption": {"log10_prefactor_per_second_at_250_C": 18.1, "log10_rate_constant_per_second": {"r²SCAN+rVV10": [-20.3, -13.0, -8.0], "rev-vdW-DF2": [-15.0, -8.6, -4.3], "optB88-vdW": [-14.0, -7.9, -3.7], "spread": [6.3, 5.1, 4.3]}}}, "fastest_reaction_by_r²SCAN+rVV10_at_250_C": {"equation": "Ru(EtCp)₂ → C₁₄H₁₇Ru* + H*, by C–H scission", "doubts": ["Its top is the highest structure on the lowest way through all that DFT's search calculated, and may be no true saddle.", "Some of these results are doubtful; see the notes after them."], "sort": "scission of one of its C–H bonds", "lengths_at_its_top_Å": {"C–H, parting": 1.44}, "bader_charge_of_the_gas's_atoms_at_its_end_e": -0.59, "vibrations": "calculated", "log10_prefactor_per_second_at_250_C": 13.0, "notes_on_the_results": {"doubts": ["An approximate top stands in for its transition state, so its rate is rough.", "On its path the molecule comes near its periodic image, so the values include that contact."]}}, "other_reactions": [{"equation": "Ru(EtCp)₂ → Ru(EtCp)* + EtCp*", "no_result": "DFT followed it, but its top, its product or its rate was unsound, so its values are left out. As calculated it wasn't clearly faster than those that are given, though it might be."}], "notes_on_the_results": {"doubts": ["The bound molecule comes within 2.3 Å of its periodic image, so its energy includes that contact.", "The bound molecule has a bond far longer than in the gas (Ru–C, by 114%), so it's only loosely called whole. Its binding, and the barriers that count from it, are those of a molecule that has already opened or partly come apart."]}}}, "inhibitor_on_the_clean_surfaces": {"Ru(0001)": {"whole_molecule": {"shortest_distances_Å": {"its C to the face's Ru": 2.15, "its N to the face's Ru": 2.21}, "its_most_stretched_bond": "C–C, by 4%", "bader_charge_of_the_bound_molecule_e": -0.29, "binding_energy_eV": {"r²SCAN+rVV10": -3.48, "rev-vdW-DF2": -3.03, "optB88-vdW": -2.75, "spread": "0.73 eV (21%)"}, "vibrations": "calculated", "desorption": {"log10_prefactor_per_second_at_250_C": 19.0, "log10_rate_constant_per_second": {"r²SCAN+rVV10": [-22.2, -14.3, -8.9], "rev-vdW-DF2": [-16.8, -10.0, -5.3], "optB88-vdW": [-13.5, -7.2, -3.0], "spread": [8.7, 7.1, 5.9]}}}, "fastest_reaction_by_r²SCAN+rVV10_at_250_C": {"equation": "aniline → NHPh* + H*, by N–H scission", "doubts": ["Some of these results are doubtful; see the notes after them."], "sort": "scission of its N–H bond", "lengths_at_its_top_Å": {"N–H, parting": 1.45}, "bader_charge_of_the_gas's_atoms_at_its_end_e": -1.01, "vibrations": "calculated and estimated", "log10_prefactor_per_second_at_250_C": 13.3, "notes_on_the_results": {"doubts": ["By r²SCAN+rVV10 at 250 °C its H could return within a second, so its rate holds only if that H is carried off.", "Its reaction energy is that of a lower form of the product, to which no way was calculated."]}}, "other_reactions": [{"equation": "aniline → C₆H₆N* + H*, by C–H scission"}]}, "ZrO₂": {"cell": "1.33 nm², 126 atoms before the gas, 1×1 k-points and 540 eV", "doubts": ["Some of these results are doubtful; see the notes after them."], "whole_molecule": {"shortest_distances_Å": {"its N to the face's Zr": 2.45, "its H to the face's O": 1.93}, "bader_charge_of_the_bound_molecule_e": 0.06, "binding_energy_eV": {"r²SCAN+rVV10": -1.61, "rev-vdW-DF2": -1.47, "optB88-vdW": -1.65, "HSE06-D3(BJ)": -1.82, "ωB97M-V": -1.69, "spread": "0.35 eV (22%)"}, "vibrations": "calculated", "desorption": {"log10_prefactor_per_second_at_250_C": 17.7, "log10_rate_constant_per_second": {"r²SCAN+rVV10": [-0.1, 3.3, 5.6], "rev-vdW-DF2": [1.6, 4.7, 6.8], "optB88-vdW": [-0.5, 3.0, 5.3], "HSE06-D3(BJ)": [-2.6, 1.3, 3.9], "ωB97M-V": [-1.1, 2.6, 5.0], "spread": [4.2, 3.4, 2.9]}}}, "fastest_reaction_by_r²SCAN+rVV10_at_250_C": {"equation": "OH* + aniline → NHPh* + H₂O", "sort": "condensation of its N–H with the face's O–H group", "lengths_at_its_top_Å": {"N–H, parting": 1.36, "H–O, forming": 1.17, "Zr–N, forming": 2.34}, "reaction_energy_with_the_by_product_in_the_gas_eV": {"r²SCAN+rVV10": 0.06, "rev-vdW-DF2": 0.13, "optB88-vdW": 0.01, "HSE06-D3(BJ)": -0.18, "ωB97M-V": -0.02, "spread": "0.31 eV"}, "desorption_barrier_of_the_by_product_eV": {"r²SCAN+rVV10": 1.26, "rev-vdW-DF2": 1.11, "optB88-vdW": 1.16, "HSE06-D3(BJ)": 1.22, "ωB97M-V": 1.22, "spread": "0.15 eV (12%)"}, "vibrations": "calculated", "log10_prefactor_per_second_at_250_C": 12.4}, "other_reactions": [{"equation": "aniline → NHPh* + H*, by N–H scission", "notes_on_the_results": {"doubts": ["At 250 °C its product mostly falls back."]}}], "notes_on_the_results": {"doubts": ["The face has rearranged under the bound molecule, in that 1 of its Zr–O bonds parted. The binding includes that, and no barrier to it was searched for."]}}}, "inhibitor_layers": {"Ru(0001)": {"form": "a layer of C₆H₆N from aniline, held by N–Ru and C–Ru bonds (aniline → C₆H₆N* + ½ H₂)", "molecules_in_the_cell": 3, "molecules_per_nm2": 1.9, "height_Å": 2.6, "bonds_to_the_face": {"N–Ru": {"for_each_molecule": 1.0, "mean_Å": 2.14}, "C–Ru": {"for_each_molecule": 4.7, "mean_Å": 2.28}}, "share_of_the_face_hidden_from_above": 0.74, "widest_opening_with_one_missing_Å": 6.8, "energy_of_adding_the_first_eV": {"r²SCAN+rVV10": -2.85, "rev-vdW-DF2": -2.47, "optB88-vdW": -2.26, "spread": "0.59 eV (21%)"}, "loss_by_H₂": {"equation": "C₆H₆N* + H₂ → aniline + H*", "doubts": ["Some of these results are doubtful; see the notes after them."], "note": "In r²SCAN+rVV10 its top is crossed far faster than this, and the rate is set by the escape of what leaves.", "reaction_energy_with_the_by_product_adsorbed_eV": {"rev-vdW-DF2": -0.86, "optB88-vdW": -0.77}, "reaction_energy_with_the_by_product_in_the_gas_eV": {"r²SCAN+rVV10": 1.84, "rev-vdW-DF2": 1.58, "optB88-vdW": 1.45, "spread": "0.39 eV (21%)"}, "vibrations": "calculated", "log10_rate_per_molecule_per_second": {"r²SCAN+rVV10": [-14.5, -9.3, -6.3], "rev-vdW-DF2": [-10.7, -6.8, -4.2], "optB88-vdW": [-9.2, -5.6, -3.2], "spread": [5.3, 3.7, 3.1]}, "notes_on_the_results": {"doubts": ["The layer is crowded, in that its weakest molecule gains 0.5 eV less than a lone one in r²SCAN+rVV10. Any one molecule's loss can relieve that, so a fast loss may only thin the layer."]}}}, "ZrO₂": {"form": "a layer of C₆H₆N from aniline, held by N–Zr bonds, in place of some of the face's OH (aniline + OH* → C₆H₆N* + H₂O)", "molecules_in_the_cell": 3, "molecules_per_nm2": 2.3, "height_Å": 3.4, "bonds_to_the_face": {"N–Zr": {"for_each_molecule": 1.0, "mean_Å": 2.18}, "C–Zr": {"for_each_molecule": 0.3, "mean_Å": 2.8}}, "share_of_the_face_hidden_from_above": 0.75, "widest_opening_from_above_Å": 3.0, "widest_opening_with_one_missing_Å": 6.3, "face's_protons_left_in_the_cell": {"O–H": 3}, "energy_of_adding_the_first_eV": {"r²SCAN+rVV10": 0.06, "rev-vdW-DF2": 0.13, "optB88-vdW": 0.01, "HSE06-D3(BJ)": -0.19, "ωB97M-V": -0.02, "spread": "0.32 eV"}, "loss_by_heat": {"equation": "C₆H₆N* + H* → aniline", "note": "In r²SCAN+rVV10 its top is crossed far faster than this, and the rate is set by the escape of what leaves.", "reaction_energy_with_the_by_product_adsorbed_eV": {"r²SCAN+rVV10": -0.1, "rev-vdW-DF2": -0.18, "optB88-vdW": -0.2, "HSE06-D3(BJ)": -0.12, "ωB97M-V": -0.1, "spread": "0.10 eV (100%)"}, "reaction_energy_with_the_by_product_in_the_gas_eV": {"r²SCAN+rVV10": 1.62, "rev-vdW-DF2": 1.35, "optB88-vdW": 1.58, "HSE06-D3(BJ)": 1.8, "ωB97M-V": 1.77, "spread": "0.45 eV (28%)"}, "vibrations": "calculated", "log10_rate_per_molecule_per_second": {"r²SCAN+rVV10": [-1.3, 2.4, 4.8], "rev-vdW-DF2": [1.2, 4.4, 6.6], "optB88-vdW": [-1.7, 2.1, 4.6], "HSE06-D3(BJ)": [-3.5, 0.6, 3.3], "ωB97M-V": [-3.0, 1.0]}}, "loss_by_H₂": {"equation": "C₆H₆N* + H₂ → aniline + H* (one of its paths)", "reaction_energy_with_the_by_product_in_the_gas_eV": {"r²SCAN+rVV10": 1.67, "rev-vdW-DF2": 1.54, "optB88-vdW": 1.78, "HSE06-D3(BJ)": 1.73, "ωB97M-V": 1.69, "spread": "0.24 eV (14%)"}, "vibrations": "calculated", "log10_rate_per_molecule_per_second": {"r²SCAN+rVV10": [-11.7, -7.9, -5.4], "rev-vdW-DF2": [-10.2, -7.2, -5.4], "optB88-vdW": [-13.0, -8.9, -6.2], "HSE06-D3(BJ)": [-12.4, -8.4, -5.7], "ωB97M-V": [-12.0, -8.1, -5.9], "spread": [2.8, 1.7, 0.8]}}}}, "precursor_on_a_full_layer": {"Ru(0001)": {"not_searched": ["No further reaction was searched, since in the learned potential the precursor reacts freely with the face itself."], "whole_molecule": {"shortest_distances_Å": {"its H to the face's Ru": 2.76}, "height_of_its_Ru_above_the_undisturbed_layer's_highest_heavy_atom_Å": 3.2, "bader_charge_of_the_bound_molecule_e": -0.05, "binding_energy_eV": {"r²SCAN+rVV10": -1.04, "rev-vdW-DF2": -0.87, "optB88-vdW": -1.16, "spread": "0.29 eV (28%)"}, "vibrations": "estimated", "desorption": {"log10_prefactor_per_second_at_250_C": 18.2, "log10_rate_constant_per_second": {"r²SCAN+rVV10": [7.2, 9.3, 10.8], "rev-vdW-DF2": [9.2, 11.0, 12.1], "optB88-vdW": [5.8, 8.2, 9.8], "spread": [3.4, 2.8, 2.3]}}}, "fastest_reaction_by_r²SCAN+rVV10_at_250_C": {"equation": "Ru(EtCp)₂ → C₁₄H₁₇Ru* + H*, by C–H scission", "doubts": ["Some of these results are doubtful; see the notes after them."], "sort": "scission of one of its C–H bonds", "lengths_at_its_top_Å": {"C–H, parting": 1.45}, "vibrations": "estimated", "log10_prefactor_per_second_at_250_C": 12.8, "notes_on_the_results": {"doubts": ["By r²SCAN+rVV10 at 250 °C its H could return within a second, so its rate holds only if that H is carried off."]}}}, "ZrO₂": {"note": "These take the layer as given, though r²SCAN+rVV10 doesn't show it to stay at 250 or 350 °C.", "cell": "1.33 nm², with 159 atoms in the slab and its layer, 1×1 k-points and a cutoff of 540 eV", "not_searched": ["The clean face's reaction Ru(EtCp)₂ → Ru(EtCp)* + EtCp* wasn't searched here."], "whole_molecule": {"shortest_distances_Å": {"its H to the face's Zr": 3.32}, "height_of_its_Ru_above_the_undisturbed_layer's_highest_heavy_atom_Å": 1.5, "bader_charge_of_the_bound_molecule_e": 0.0, "binding_energy_eV": {"r²SCAN+rVV10": -1.02, "rev-vdW-DF2": -0.86, "optB88-vdW": -1.21, "HSE06-D3(BJ)": -1.12, "ωB97M-V": -1.19, "spread": "0.35 eV (34%)"}, "vibrations": "estimated", "desorption": {"log10_prefactor_per_second_at_250_C": 18.2, "log10_rate_constant_per_second": {"r²SCAN+rVV10": [7.5, 9.5, 10.9], "rev-vdW-DF2": [9.3, 11.0, 12.1], "optB88-vdW": [5.2, 7.7, 9.4], "HSE06-D3(BJ)": [6.3, 8.6, 10.1], "ωB97M-V": [5.4, 7.9, 9.5], "spread": [4.1, 3.3, 2.7]}}}}}, "precursor_on_a_layer_with_one_molecule_missing": {"Ru(0001)": {"not_searched": ["No further reaction was searched, since in the learned potential the precursor reacts freely with the face itself."], "whole_molecule": {"shortest_distances_Å": {"its C to the face's Ru": 2.17, "its Ru to the face's Ru": 2.52}, "height_of_its_Ru_above_the_undisturbed_layer's_highest_heavy_atom_Å": 0.0, "bader_charge_of_the_bound_molecule_e": -0.59, "binding_energy_eV": {"r²SCAN+rVV10": -1.99, "rev-vdW-DF2": -1.62, "optB88-vdW": -1.64, "spread": "0.37 eV (19%)"}, "vibrations": "estimated", "desorption": {"log10_prefactor_per_second_at_250_C": 19.0, "log10_rate_constant_per_second": {"r²SCAN+rVV10": [-4.4, 0.1, 3.1], "rev-vdW-DF2": [0.0, 3.7, 6.1], "optB88-vdW": [-0.2, 3.5, 6.0], "spread": [4.4, 3.0]}}}, "fastest_reaction_by_r²SCAN+rVV10_at_250_C": {"equation": "Ru(EtCp)₂ → C₁₄H₁₇Ru* + H*, by C–H scission", "sort": "scission of one of its C–H bonds", "lengths_at_its_top_Å": {"C–H, parting": 1.45}, "reaction_energy_eV": {"r²SCAN+rVV10": -2.4, "rev-vdW-DF2": -1.94, "optB88-vdW": -1.83, "spread": "0.57 eV (24%)"}, "vibrations": "estimated", "log10_prefactor_per_second_at_250_C": 12.6}}}, "comparison": {"about": "These are calculated steps on ideal slabs, and no forecast of whether or where a film grows, even where the methods agree. A rule that we built on such steps called 22 of 50 published cases of selective deposition rightly (44%), where always saying “no selectivity” gets 25. What follows comes from the same states as the rates above. The precursor's uptake is how often an empty site gains it for at least a second. Where the bound molecule stays that long, every collision is assumed to count, less any that a calculated saddle before that state turns back. Otherwise it's the collisions times the chance of its likeliest reaction that leaves its central atom there. It has a range where a product can fall back or carry that atom off, or where the whole molecule, if it ignored its neighbours, would fill most sites but leaves within a second, as the further step that uses that state up takes a second or no time. Where r²SCAN+rVV10 has a by-product leave within that second, its calculated exit is the further step, and gives no range. By our own criterion the inhibitor stays where a lone molecule takes the layer's form within 100 s at 100 Pa, and then can't return to the gas within a second. A form that loses an H to a metal, or an acidic one to a bare metallic nitride's N or a metal's adsorbed O (whose hop to the metal is assumed), stays instead unless it's over 0.2 eV uphill in free energy, with that H adsorbed or gone as H₂ at 0.1 Pa, and always where we lack the H's energy. The layer is then taken to be complete, unless heat removes one of its molecules, or takes one over the top of a scission on a metal (other than a β hydrogen's), within a second, which may only thin it, and the precursor then has no rate. Nor has it where a form that wouldn't last crosses such a top, or loses one of two fragments other than H, sooner than it returns to the gas. Otherwise, where no form stays the surface is taken to be clean, though a few molecules may still break there, and where only another form does, whose layer wasn't calculated, the precursor has no rate. A layer is full by our own cut-off on what a further molecule gains, and a missing molecule's site is as it was before the inhibitor came. Further bonds, cross-links and reactions of a molecule's leftover ligands are left out, and only a few sorts of loss were searched. A form that has given off a by-product is assumed not to return, though on a hydroxylated oxide it might, by taking a neighbouring OH's proton.", "the_inhibitor's_fate": {"Ru(0001)": {"note": "These leave out its decomposition, which has no calculated rate.", "r²SCAN+rVV10": ["stays unless it decomposes", "stays unless it decomposes", "stays unless it decomposes"], "rev-vdW-DF2": ["stays unless it decomposes", "stays unless it decomposes", "stays unless it decomposes"], "optB88-vdW": ["stays unless it decomposes", "stays unless it decomposes", "stays unless it decomposes"]}, "ZrO₂": {"rev-vdW-DF2": ["thins or decomposes", "thins or decomposes", "thins or decomposes"], "optB88-vdW": ["stays but takes a proton back", "thins or decomposes", "thins or decomposes"], "HSE06-D3(BJ)": ["stays but takes a proton back", "thins or decomposes", "thins or decomposes"], "ωB97M-V": ["stays but takes a proton back", "thins or decomposes", "thins or decomposes"]}}, "log10_of_the_precursor's_uptake_on_Ru(0001)_over_that_on_ZrO₂": {"without the inhibitor": {"r²SCAN+rVV10": [15.7, 13.8, 12.5], "rev-vdW-DF2": [16.9, 14.8, 13.3], "optB88-vdW": [12.7, 11.4, 10.4], "spread": [4.2, 3.4, 2.9]}}, "at_250_C": {"the inhibitor": "By r²SCAN+rVV10, on Ru(0001) the inhibitor stays unless it decomposes, and on ZrO₂ it thins or decomposes. On Ru(0001) one more molecule would still lower the free energy, by about 0.2 eV, so a real layer may be denser, and may block better. On Ru(0001) no rate is given for the layer's loss by heat. On ZrO₂ heat removes a better-held molecule of the layer in about 10^-2 s (C₆H₆N* + H* → aniline, +1.6 eV). What that leaves can differ from the calculated gap. The film's own surface is like Ru(0001), so in this model further doses of the inhibitor would fare on the film as they do there.", "without the inhibitor": "By r²SCAN+rVV10, on Ru(0001) the precursor binds by 3.2 eV and stays, and is assumed to be taken up at every collision, which is an upper limit, as any barrier on its way in is left out. On Ru(0001) its bound state already has a bond far longer than in the gas, and so is partly reacted. On ZrO₂ the precursor is taken up by reacting (O–H* + Ru(EtCp)₂ → O–Ru(EtCp)* + EtCpH), at about 10^-10 s⁻¹. On ZrO₂ part of that reaction's way has no calculated top, so the rate may be too high. Its calculated uptake is at least tenfold faster on Ru(0001) by all 3 methods."}}, "run_times": {"about": "Measured hours of all the calculations that this pair draws on, most of which other records share. A card is a GPU.", "programs": ["dft", "dft", "PET-MAD-S 1.6.0", "simple-dftd3 1.7"], "r²SCAN+rVV10": {"core_hours": 1793.8, "card_hours": 0.26}, "rev-vdW-DF2": {"core_hours": 164.43}, "optB88-vdW": {"core_hours": 176.74}, "HSE06-D3(BJ)": {"core_hours": 77.98, "card_hours": 0.35}, "ωB97M-V": {"core_hours": 145.38, "card_hours": 0.88}, "searches, and other runs": {"core_hours": 716.83, "card_hours": 0.34}}}